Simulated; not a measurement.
{"formula": "Ta6NiAl2", "space_group": "P-62m", "property": "Bader charges", "method": {"name": "r²SCAN, with Bader's analysis of the density", "program": "our DFT code", "known_error": "In our tests on over 100 crystals, our DFT code's and VASP's mean charges of an element differed by 0.01 e in the median, and by about 0.3 e at most, in perchlorates, where our DFT code's match a calculation with all the electrons."}, "notes": ["Sites are numbered by element in the order of the structure's list, and are given only where an element's atoms differ by 0.05 e or more.", "A Bader charge is not an oxidation state: in a salt it's usually smaller, and in an alloy it also counts how the atoms share the space.", "Our own script averages the atoms' charges, and gives any maximum of the density on a bond between two like atoms of a non-metal or metalloid to those atoms.", "Electrons between the atoms, as in an electride, count as an atom's unless the density has a maximum there.", "The values leave out spin–orbit coupling."], "values": {"mean_charges_e": {"Ta": 0.35, "Ni": -1.65, "Al": -0.22}, "charges_of_unlike_sites_e": {"Ta1": 0.23, "Ta2": 0.47}, "mean_basin_volumes_Å3": {"Ta": 17.8, "Ni": 15.4, "Al": 14.2}}, "structure": {"cell": {"a": 7.151, "c": 3.395}, "sites": [["Ta", "3f", 0.4041, 0, 0], ["Ta", "3g", 0.7479, 0, 0.5], ["Ni", "1a", 0, 0, 0], ["Al", "2d", "1/3", "2/3", 0.5]], "relaxed_in": "r²SCAN", "starting_structure": "a calculated one from the Alexandria database"}, "ground_state": {"method": "r²SCAN", "program": "our DFT code", "energy_above_hull_meV_per_atom": 75, "magnetic_order": "none"}, "run_times": {"this_property": ["Our DFT code, r²SCAN single point with Bader charges (9 atoms, 735 k-points): 44 s on 4 vCPUs (AMD EPYC)."]}}